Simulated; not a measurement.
{"formula": "HfCrGe", "space_group": "Pnma", "property": "magnetocrystalline anisotropy and orbital moments", "method": {"name": "r²SCAN with spin–orbit coupling, in the projected form, by second variation, summed by tetrahedra, without the spins' canting", "program": "dft", "known_error": "On 20 ferromagnetic metals in our tests, given their measured structures and orders, it had the measured easy direction for 16 and the anisotropy constant within a factor of two for 10, but another order can reverse its sign. r²SCAN has no unique form for spins that can tilt. On 60 random magnets with small cells, in the DFT code but with smearing, older PAW data and coarser k-meshes, the spin–orbit part in its multicollinear form, which we trust less, differed from the projected form's by a median of 21%, and had the other sign for 6."}, "notes": ["In the calculated order, spins are opposed in all of the Cr–Cr pairs at 2.72 Å and in none at 3.74 Å. The real crystal's pattern can be another.", "With so heavy an element, second variation can be a third off a self-consistent result.", "The anisotropy is for 0 K, and includes the dipolar energy. We haven't tested the orbital moments against measurements.", "The remaining notes are on the crystal's structure and ground state.", "r²SCAN puts the magnetic metals Cr, Fe and Co too low in energy beside many of their compounds, so one that has been made can seem unstable, most of all where that element is among its competing phases.", "r²SCAN can give a metal moments that are too large, or that the real one lacks, and can choose the wrong order.", "r²SCAN's large moments on Cr made several metals' volumes over 5% too large in our tests."], "caution": "The crystal's structure or ground state is in some doubt; see the notes after the results.", "values": {"anisotropy_constant_MJ_per_m3": 0.15, "anisotropy_energy_meV_per_magnetic_atom": 0.046, "easy_axis": "c", "hard_axis": "b", "direction_is_clear_of_the_k_point_error": false, "orbital_moments_μB": {"spins along c": {"Hf": -0.027, "Cr": -0.029, "Ge": 0.002}, "spins along a": {"Hf": -0.015, "Cr": -0.03, "Ge": -0.002}}}, "structure": {"cell": {"a": 6.71, "b": 3.737, "c": 7.973}, "sites": [["Hf", "4c", 0.036, 0.25, 0.1695], ["Cr", "4c", 0.1304, 0.25, 0.5581], ["Ge", "4c", 0.2587, 0.25, 0.8621]], "relaxed_in": "r²SCAN", "starting_structure": "a calculated one from the Alexandria database"}, "ground_state": {"method": "r²SCAN", "program": "dft", "energy_above_hull_meV_per_atom": 12, "magnetic_order": "antiferromagnetic"}, "notes_on_the_results": {"notes": ["Spin–orbit coupling is added to the collinear state by second variation. In r²SCAN the spin moments within atomic spheres are Hf ±0.14, Cr ±2.83 μB.", "The easiest direction comes out as c. Spins along a cost 0.046 meV per magnetic atom more, and along b, the hardest, 0.430. The barrier between the first two is K = 0.146 MJ/m³, to within about 0.085 from the k-points and how they are summed. K is too near its error, so which direction is easier isn't settled.", "In meV per magnetic atom, the energy along a less that along c is made of +0.0265 from spin–orbit coupling in second variation with smearing, +0.0046 from removing the smearing and +0.0146 from the dipolar fields between the atoms (without a sample's shape). Half the change in each element's spin–orbit energy is Hf −0.0003, Cr +0.0029, Ge +0.0209. That splits what two elements cause together equally between them, and would add up to the first part if second order were exact.", "Orbital moments are means over a site's atoms, projected on orthogonalised (Löwdin) atomic orbitals, in second variation, and positive where parallel to the atom's spin.", "The dipolar part is summed over the spin density of the run without spin–orbit coupling. It leaves out each atom's field on itself, taking an atom to be all the points that lie nearest to it.", "In its projected form, r²SCAN sees the spin density only along the direction that is being tested, so a tilt of the spins away from that direction has no exchange field. Symmetry lets the spins cant when they lie along some of these directions. The projected form leaves out the energy of that canting, which can exceed the whole anisotropy, and reverse its sign.", "The finest k-mesh has 6,750 points. The directions' energies are summed on it by tetrahedra, which have no smearing but converge more slowly with the k-mesh. The density, the spin and orbital moments and the elements' shares have a Gaussian smearing of 0.1 eV. The PAW data and the cutoff, of 528 eV, are the defaults of the DFT code.", "The remaining notes are on the crystal's structure and ground state.", "The crystal lies 12 meV per atom above another structure of this formula, one from our own calculations in space group I4/mmm."]}, "run_times": {"this_property": ["r²SCAN single point (12 atoms, 250 k-points, spin-polarised): 42 s on 8 vCPUs (Intel Xeon).", "NumPy and SciPy, dipolar sum over the spin density: 4 s on 8 vCPUs (Intel Xeon).", "r²SCAN single point with force-theorem magnetic anisotropy, continued from the converged state, 2 runs (12 atoms, 250 k-points, spin-polarised): 7.0 min (2,000-point k-mesh for the non-self-consistent bands) and 18 min (6,750-point k-mesh for the non-self-consistent bands) on 8 vCPUs (Intel Xeon).", "Together these used 3.4 vCPU-hours."]}}